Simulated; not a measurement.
{"formula": "Ba(H2PO4)2", "space_group": "Pccn", "property": "orbital make-up of the electronic states", "method": {"name": "r²SCAN, with Löwdin's projections of the states", "program": "our DFT code", "known_error": "In our tests on 61 crystals, our DFT code and VASP agreed within 0.05 eV on a centre and 1 point on a share nine times in ten, but another choice of orbitals often changes a share by 10 to 60% of itself, and typically moves a centre by 0.1 eV, or by 0.3 for an early metal's d and 0.7 for a metal's p."}, "notes": ["Our DFT code projects the states on free atoms' orbitals, made orthogonal by Löwdin's method, and our own script averages over energy, so counts and shares are approximate.", "A shell's centre is the mean energy of the middle 80% of its filled states, over all its element's atoms, and its marks are the means around their 10% and 90% points. Its count includes its share of the bonds, so a formally empty shell has one too.", "What a shell has below the lowest energy that is counted, as in the 2s bands of N, O and F, is left out, so its count can be short.", "Energies are from the valence-band top, and states are counted down to −12 eV, or −17 for Ba 5p. A shell may have gaps between its marks, so its centre is a mean and needn't be a level. Weight in a distant band can pull a mark far out, and the centre too.", "The shares of the highest filled and the lowest empty state are means over any states that are degenerate with them. Those within 0.3 eV can differ, since a flatter band nearby can outweigh that state.", "The empty d shell of Ba is projected on for the shares, and not for the counts.", "The d shell of Ba is wide enough to take in part of the neighbours' states, so its weight in the filled states can be too high.", "These states are calculated without spin–orbit coupling, which would split Ba 5p.", "The remaining notes are on the crystal's structure and ground state.", "The gap in r²SCAN is typically 20 to 30% too narrow, by our tests."], "caution": "Some of these results are doubtful; see the notes after them.", "values": {"filled_shells": {"Ba 5p": {"electrons_per_atom": 6.0, "centre_eV": -9.71, "lower_mark_eV": -9.9, "upper_mark_eV": -8.1}, "H 1s": {"electrons_per_atom": 0.4, "centre_eV": -7.35, "lower_mark_eV": -8.9, "upper_mark_eV": -3.6}, "P 3p": {"electrons_per_atom": 1.1, "centre_eV": -4.9, "lower_mark_eV": -7.9, "upper_mark_eV": -2.0}, "O 2p": {"electrons_per_atom": 5.1, "centre_eV": -2.59, "lower_mark_eV": -7.1, "upper_mark_eV": -0.4}}, "shares_within_0.3_eV_of_the_valence_band_top_percent": {"O 2p": 97, "Ba 5d": 1, "the rest": 1}, "shares_within_0.3_eV_of_the_conduction_band_bottom_percent": {"H 1s": 13, "Ba 5d": 4, "O 2p": 3, "P 3p": 1, "the rest": 79}, "shares_of_the_highest_filled_state_percent": {"O 2p": 98, "P 3p": 1, "the rest": 1}, "shares_of_the_lowest_empty_state_percent": {"H 1s": 12, "Ba 5d": 3, "O 2p": 2, "P 3p": 1, "the rest": 82}}, "structure": {"cell": {"a": 7.801, "b": 10.312, "c": 8.559}, "sites": [["Ba", "4c", 0.25, 0.25, 0.0981], ["H", "8e", 0.0861, 0.5817, 0.2013], ["H", "8e", 0.1798, 0.6149, 0.9506], ["P", "8e", 0.0722, 0.5748, 0.7097], ["O", "8e", 0.0312, 0.0722, 0.2504], ["O", "8e", 0.0805, 0.1409, 0.8608], ["O", "8e", 0.0961, 0.6471, 0.8719], ["O", "8e", 0.237, 0.5687, 0.6174]], "relaxed_in": "r²SCAN", "starting_structure": "a measured one from the Crystallography Open Database"}, "ground_state": {"method": "r²SCAN", "program": "our DFT code", "energy_above_hull_meV_per_atom": 0, "magnetic_order": "none"}, "notes_on_the_results": {"notes": ["The highest energy at which Ba 5p holds most of the states is −9.57 eV, and the next band begins 0.35 eV above that.", "The rest of the states lies in shells that aren't named, such as most elements' outer s, or in no orbital, as between the atoms. At the conduction-band bottom it is so large that the named shells are a poor description. Most metals' empty p shells aren't projected on, so their neighbours' counts and shares take in part of that weight.", "The remaining notes are on the crystal's structure and ground state.", "Learned potentials relaxed some other structures of this formula and put them higher, and DFT didn't calculate them, so one may still be lower."]}, "run_times": {"this_property": ["Our DFT code, r²SCAN single point with density of states, 2 runs (60 atoms, 36 k-points, 294-point k-mesh for the density of states): 91 to 96 s each on 16 vCPUs (AMD EPYC).", "Of these, the runs added for the analysis of the shells (methods run: r²SCAN) used 24 vCPU-minutes.", "Of these, the runs added for the analysis of the band edges (methods run: r²SCAN) used 26 vCPU-minutes.", "A calculation may also rest on runs that weren't added for it."]}}